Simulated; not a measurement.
{"formula": "Sr(NO3)2", "space_group": "Fdd2", "property": "large polarons", "method": {"name": "r²SCAN, by Fröhlich's model and Feynman's solution of it, from the band masses, the Born charges and the vibrations at Γ", "program": "dft", "known_error": "In our tests on six simple semiconductors and halides, the electrons' coupling lay within 20% of the value that follows from measurements in five (listed by Devreese, arXiv:cond-mat/0004497) and was half of it in CuCl (whose measured phonon we took from memory), and holes, edges of d or f bands and compounds of Pb, Bi or Po weren't tested."}, "notes": ["Masses are in electron masses, at the polar phonons' energy from each band edge, and α is the Fröhlich coupling. The model leaves out short-range forces, which can trap a carrier whatever its α.", "Here k is in the reciprocal vectors of the cell that is given.", "The remaining notes are on the crystal's structure and ground state.", "The gap in r²SCAN is typically 20 to 30% too narrow, by our tests."], "caution": "Some of these results are doubtful; see the notes after them.", "values": {"electron_frohlich_coupling": 13.5, "electron_polaron_binding_meV": null, "electron_polaron_mass_m_e": null, "hole_frohlich_coupling": 18.6, "hole_polaron_binding_meV": null, "hole_polaron_mass_m_e": null, "mean_longitudinal_polar_phonon_meV": 28}, "structure": {"cell": {"a": 11.276, "b": 12.289, "c": 6.965}, "sites": [["Sr", "8a", 0, 0, 0], ["N", "16b", 0.0265, 0.215, 0.6307], ["O", "16b", 0.0186, 0.3642, 0.2162], ["O", "16b", 0.0352, 0.1994, 0.1182], ["O", "16b", 0.1235, 0.4601, 0.8096]], "relaxed_in": "r²SCAN", "starting_structure": "a calculated one from the Alexandria database"}, "ground_state": {"method": "r²SCAN", "program": "dft", "energy_above_hull_meV_per_atom": 29, "magnetic_order": "none"}, "notes_on_the_results": {"notes": ["ε∞ is 2.46 and ε₀ is 9.21, and 1/ε∞ − 1/ε₀, as a mean over directions, is 0.289. The longitudinal polar modes that screen most lie between 7 and 186 meV. One mean stands for them only roughly.", "Electrons, at a point near k = (0.73, 0, 0): the conductivity mass is 3.5, and α uses ⟨√m⟩² = 3.5. Summed over the polar modes, α is 13.46, and with a mean phonon of 28 meV the length √(ħ/2mω) is 6.3 Å. The polaron is bound by 613 meV, and its mass is 1700. The polaron's binding and mass count as no value, since so strongly coupled a carrier may well trap itself and hop, which a large polaron's model doesn't describe.", "Holes, at a point near k = (0.69, 0, 0): the conductivity mass is 6.4, and α uses ⟨√m⟩² = 6.9. Summed over the polar modes, α is 18.64, and with a mean phonon of 28 meV the length √(ħ/2mω) is 4.4 Å. The polaron is bound by 1110 meV, and its mass is 24000. With the band's anisotropy, the coupling is taken to add to the polaron's mass as α = 21.48 would in a round band. By direction and band, the masses run from about 3.8 to 13 or more, so one mass stands for them only roughly. The polaron's binding and mass count as no value, since so strongly coupled a carrier may well trap itself and hop, which a large polaron's model doesn't describe.", "The remaining notes are on the crystal's structure and ground state.", "The crystal lies 29 meV per atom above another structure of this formula, a measured one (COD 9011344) in space group Pa-3."]}, "run_times": {"this_property": ["r²SCAN DFPT Γ-point phonons, permittivity and Born charges with their ground state (18 atoms, 45 k-points, further k-points of its own for the field's response): 26 s on 16 vCPUs (AMD EPYC).", "r²SCAN single point with band energies, 2 runs (18 atoms, 45 k-points, bands at 99 k-points): 16 to 21 s each on 16 vCPUs (Intel Xeon).", "r²SCAN single point with band energies, 5 runs (18 atoms, 45 k-points): from 11 s (bands at 1 k-point) to 13 s (bands at 10 k-points) on 4 vCPUs (Intel Xeon), summing to 59 s.", "Together these used 21 vCPU-minutes."]}}